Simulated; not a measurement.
{"formula": "ScTaO4", "space_group": "P2/c", "property": "point defect", "of": {"defect": "Ta on Sc's site"}, "method": {"name": "HSE06 supercell at one k-point, with the atoms relaxed from where r²SCAN left them after a search in PBEsol, and corrected for its size, with r²SCAN's changes of energy in a larger supercell of 240 atoms", "program": "VASP 6.6.1, with our DFT code for the band gap and the permittivities, and pydefect 0.10.1 for the correction", "known_error": "This sort of defect wasn't checked systematically, but donors' levels deeper than 0.1 eV were 0.3 eV from measured ones on average, and anion vacancies' 0.5 eV; those tests had no larger supercell and no relaxation in the hybrid."}, "notes": ["Charges from +2 to −2 were calculated, in a supercell of 96 atoms whose images lie 11.2 Å apart. There, at one mean-value k-point, away from Γ, VASP relaxed 25 defect structures with PBEsol, and then, with r²SCAN, the best at each charge that the defect held. A relaxation stops, often at its first step in the second functional, once it is predicted to gain under 4 meV more in the first or 8 meV in the second, and that gain is counted. One that runs out of steps may have up to 50 meV left. The size correction (after Kumagai and Oba) uses a static permittivity of 19 to 28 by axis.", "Each charge's spin was chosen in PBEsol, at a k-point that splits degenerate levels, so a higher one may be the true one. Only the nearest neighbours are listed, so longer bonds may be left out.", "The remaining notes are on the crystal's structure and ground state.", "In a wide-gap oxide of Ti, V, Nb, Ta, Mo or W, the gap in r²SCAN is typically 0 to 15% below the measured edge of absorption, by our tests."], "caution": "Some of these results are doubtful; see the notes after them.", "values": {"host_band_gap_eV": 5.82, "stable_charges": [2, 1, 0, -2], "further_charges_may_be_stable": true, "transition_levels": [{"charges": "+2/+1", "above_valence_band_eV": 4.56, "below_conduction_band_eV": 1.27}, {"charges": "+1/0", "above_valence_band_eV": 5.06, "below_conduction_band_eV": 0.76}, {"charges": "0/-2", "above_valence_band_eV": 5.54, "below_conduction_band_eV": 0.28}], "capture_of_a_carrier": {"charge_before": 1, "captures": "hole", "zero_phonon_line_eV": 4.56, "relaxation_energy_eV": 0.89, "mean_phonon_energy_meV": 91, "huang_rhys_factor": 9.8, "classical_barrier_to_nonradiative_capture_eV": 3.78, "emission_peak_if_radiative_eV": 3.67, "emission_width_at_300_K_eV": 0.69}}, "structure": {"cell": {"a": 4.806, "b": 5.69, "c": 5.111, "beta": 91.41}, "sites": [["Sc", "2e", 0, 0.177, 0.25], ["Ta", "2f", 0.5, 0.6777, 0.25], ["O", "4g", 0.2358, 0.1159, 0.5944], ["O", "4g", 0.2824, 0.3932, 0.0646]], "relaxed_in": "r²SCAN", "starting_structure": "a calculated one from the Materials Project"}, "ground_state": {"method": "r²SCAN", "program": "our DFT code", "energy_above_hull_meV_per_atom": 0, "magnetic_order": "none"}, "notes_on_the_results": {"notes": ["VASP then relaxed the perfect cell and five of the defect's structures in HSE06, on the same lattice. The perfect cell's atoms moved by up to 0.01 Å, which gained 0.06 eV, and the defect's structures were given the same moves beforehand. The valence-band top is the perfect cell's highest level, moved by r²SCAN's step from its k-point to the true top. The gap of 5.82 eV is HSE06's by our DFT code on r²SCAN's structure, plus the 0.02 eV by which relaxing widened it at the cell's k-point. These values leave out spin–orbit coupling, which hardly changes the ground state's gap.", "With r²SCAN, VASP also relaxed the states that are stable or nearly so in a larger supercell, of 240 atoms whose images lie 15.4 Å apart, and corrected them likewise. That changed their energies by +0.02 eV at +2, 0.00 eV at +1, +0.01 eV at 0, −0.02 eV at −1 and 0.00 eV at −2. HSE06 wasn't run in that cell, and its energies at those charges are given the same changes.", "As the Fermi level rises through the gap, the defect's charge goes from +2 to +1, then 0, then −2. (+2/+1) lies 4.56 eV above the valence-band top and 1.27 eV below the conduction-band bottom. (+1/0) lies 5.06 eV above the valence-band top and 0.76 eV below the conduction-band bottom. (0/−2) lies 5.54 eV above the valence-band top and 0.28 eV below the conduction-band bottom. It takes more than one electron at once, but there the charge −1 lies 0.02 eV higher, so near that a negative U isn't shown.", "Counting from the valence-band top, the study from r²SCAN's energies, in HSE06's gap of 5.80 eV on r²SCAN's structure, has (+2/+1) at 4.55 eV; (+1/0) at 4.93 eV; (0/−1) at 5.31 eV; (−1/−2) at 5.46 eV.", "At a charge of +2, it has 6 O at 1.94 to 2.07 Å, where Sc had 6 O at 2.08 to 2.18 Å. At a charge of +1, with one unpaired electron and 78% of the atoms' spin on one Ta, it has 6 O at 2.01 to 2.09 Å, where Sc had 6 O at 2.08 to 2.18 Å. At a charge of 0, with two unpaired electrons and 70% of the atoms' spin on one Ta, it has 6 O at 2.09 to 2.12 Å, where Sc had 6 O at 2.08 to 2.18 Å. At a charge of −2, it has 6 O at 1.98 to 2.30 Å, where Sc had 6 O at 2.08 to 2.18 Å, and lies 0.4 Å off the site.", "The defect's own relaxation in HSE06 gained 0.02 eV at +2, 0.01 eV at +1, 0.07 eV at 0, 0.09 eV at −1 and 0.07 eV at −2.", "At a charge of +1 the defect can capture a hole from the valence-band top, which frees 4.56 eV. The atoms then move, by 1.2 amu^½ Å in mass-weighted distance, and give 0.89 eV to phonons, so the emission peaks at 3.67 eV. Of that relaxation, 0.34 eV is the correction for the cell's size, mostly for the ions' polarisation beyond it. The motion and its forces are only those within the cell. By the forces that set off that motion, the phonons' mean energy is 91 meV, and so the Huang–Rhys factor is 9.8. That makes the band 0.67 eV wide at half its height in the cold, and 0.69 eV at 300 K. The two states' parabolas cross 3.8 eV up, which is the classical barrier to capture without light. Any error in HSE06's gap passes into these energies. Stiff modes rule the phonons' mean energy, so the Huang–Rhys factor is a lower bound. In our one test, HSE06 put the emission of C in GaN 0.6 eV too low.", "Where Ta has a partly filled d or f shell, its levels are less sure, since its starting structures and spins are r²SCAN's, and a hybrid too can misplace such a shell. That near the conduction-band bottom, and at so high a charge, (0/−2) may not lie in the gap at all, given the error of the correction for the cell's size.", "In the study in r²SCAN, the last electron at a charge of −2 is bound hardly more deeply, if at all, than one that traps itself in the perfect crystal, which gains 0.41 eV with its self-interaction avoided. So it may belong or pass to the host, and that charge may not be stable. In such a compound of Ta, HSE06's gap may be too wide as well as too narrow, and the levels' depths err with it.", "The remaining notes are on the crystal's structure and ground state.", "Learned potentials relaxed some other structures of this formula and put them higher, and DFT didn't calculate them, so one may still be lower."]}, "run_times": {"this_property": ["Our DFT code, r²SCAN single point (12 atoms, 72 k-points): 14 s on 4 vCPUs (AMD EPYC 7R43).", "Our DFT code, HSE06 single point with band energies (12 atoms, 40 k-points, bands at 13 k-points): 68 s on 16 vCPUs (AMD EPYC).", "Our DFT code, r²SCAN single point with band energies (12 atoms, 144 k-points, bands at 4 k-points): 10 s on 4 vCPUs (AMD EPYC).", "Our DFT code, r²SCAN DFPT Γ-point phonons, permittivity and Born charges with their ground state (12 atoms, 72 k-points, further k-points of its own for the field's response): 18 s on 16 vCPUs (AMD EPYC).", "pydefect, finite-size charge corrections, 30 runs: 1 to 3 s each on 4 vCPUs, summing to 64 s.", "Its runs, timed or not, include those on the perfect crystal, and the semilocal search for the defect's structures."]}}